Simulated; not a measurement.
{"formula": "LaIr2O6", "space_group": "P-31m", "property": "orbital make-up of the electronic states", "method": {"name": "r²SCAN, with Löwdin's projections of the states", "program": "our DFT code", "known_error": "In our tests on 61 crystals, our DFT code and VASP agreed within 0.05 eV on a centre and 1 point on a share nine times in ten, but another choice of orbitals often changes a share by 10 to 60% of itself, and typically moves a centre by 0.1 eV, or by 0.3 for an early metal's d and 0.7 for a metal's p."}, "notes": ["Our DFT code projects the states on free atoms' orbitals, made orthogonal by Löwdin's method, and our own script averages over energy, so counts and shares are approximate.", "A shell's centre is the mean energy of the middle 80% of its filled states, over all its element's atoms, and its marks are the means around their 10% and 90% points. Its count includes its share of the bonds, so a formally empty shell has one too.", "What a shell has below the lowest energy that is counted, as in the 2s bands of N, O and F, is left out, so its count can be short.", "Energies are from the valence-band top, and states are counted down to −12 eV. A shell may have gaps between its marks, so its centre is a mean and needn't be a level. Weight in a distant band can pull a mark far out, and the centre too.", "The shares of the highest filled and the lowest empty state are means over any states that are degenerate with them. Those within 0.3 eV can differ, since a flatter band nearby can outweigh that state.", "The rest of the states lies in shells that aren't named, such as most elements' outer s, or in no orbital, as between the atoms. Most metals' empty p shells aren't projected on, so their neighbours' counts and shares take in part of that weight.", "The d shell of La is wide enough to take in part of the neighbours' states, so its weight in the filled states can be too high.", "The f shell of La is empty in the free atom, so its count is mixed in from other states, and its weight in the filled states depends much on the projection.", "These states are calculated without spin–orbit coupling, which would split Ir 5d, and could mix or swap the make-up of the band edges.", "The remaining notes are on the crystal's structure and ground state.", "The ground state's two gaps alone don't show whether spin–orbit coupling has inverted the bands.", "With spin–orbit coupling a gap in r²SCAN is usually too narrow, unless the bands are inverted, so it needn't be nearer the real one than the gap without.", "The magnetic orders were compared without spin–orbit coupling, which is strong on Ir, and can change which is lowest.", "r²SCAN can choose the wrong magnetic order, or give one to a crystal that really has none."], "caution": "The crystal's structure or ground state is in some doubt; see the notes after the results.", "values": {"filled_shells": {"La 5d": {"electrons_per_atom": 1.0, "centre_eV": -4.46, "lower_mark_eV": -7.0, "upper_mark_eV": -0.8}, "La 4f": {"electrons_per_atom": 0.2, "centre_eV": -3.02, "lower_mark_eV": -6.1, "upper_mark_eV": -0.2}, "Ir 5d": {"electrons_per_atom": 6.5, "centre_eV": -3.72, "lower_mark_eV": -7.1, "upper_mark_eV": -0.3}, "O 2p": {"electrons_per_atom": 4.8, "centre_eV": -4.29, "lower_mark_eV": -7.0, "upper_mark_eV": -1.5}}, "shares_within_0.3_eV_of_the_valence_band_top_percent": {"Ir 5d": 56, "O 2p": 39, "La 5d": 2, "La 4f": 1, "the rest": 2}, "shares_within_0.3_eV_of_the_conduction_band_bottom_percent": {"Ir 5d": 57, "O 2p": 37, "La 5d": 2, "La 4f": 1, "the rest": 2}, "shares_of_the_highest_filled_state_percent": {"Ir 5d": 51, "O 2p": 44, "La 5d": 2, "La 4f": 1, "the rest": 2}, "shares_of_the_lowest_empty_state_percent": {"Ir 5d": 56, "O 2p": 31, "La 5d": 6, "La 4f": 2, "the rest": 6}}, "structure": {"cell": {"a": 5.264, "c": 5.112}, "sites": [["La", "1a", 0, 0, 0], ["Ir", "2d", "1/3", "2/3", 0.5], ["O", "6k", 0.3663, 0, 0.2927]], "relaxed_in": "r²SCAN", "starting_structure": "a calculated one from the Alexandria database"}, "ground_state": {"method": "r²SCAN", "program": "our DFT code", "energy_above_hull_meV_per_atom": 56, "magnetic_order": "antiferromagnetic"}, "notes_on_the_results": {"notes": ["The remaining notes are on the crystal's structure and ground state.", "Without a U, the gap in r²SCAN of a compound with moments on an open d shell can be several times too narrow."]}, "run_times": {"this_property": ["Our DFT code, r²SCAN single point with density of states (18 atoms, 147 k-points, 864-point k-mesh for the density of states, spin-polarised): 50 s on 16 vCPUs (Intel Xeon)."]}}